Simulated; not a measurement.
{"formula": "Cs2PaI8", "space_group": "C2/m", "property": "magnetic ground state among collinear orders", "method": {"name": "r²SCAN+rVV10", "program": "dft", "known_error": "On compounds of Ce, Yb and the actinides in our tests, it told rightly whether a magnet has a net moment or is an antiferromagnet in 29 of 41, and gave moments to 30 of 43 that have no magnetic order. Its competing phases and elements may have used any of our builds. Put on one zero, their energies agreed within 0.13 meV per atom in nine of ten, but about one magnetic run in fifty ended in another state."}, "notes": ["The moments are spins alone, and a site's is that within a sphere whose radius is about 0.4 of its atom's shortest bond.", "The values with spin–orbit coupling rest on a further run, with no atom moved and the spins started along c. All the others leave it out.", "The polarisation is averaged over about 0.1 eV.", "Few compounds of Pa have been made, so a missing competing phase is likelier than usual.", "Without a U, r²SCAN+rVV10 can turn an insulating oxide or halide with moments into a metal.", "r²SCAN+rVV10 can give a metal moments that are too large, or that the real one lacks, and can choose the wrong order."], "caution": "Some of these results are doubtful; see the notes after them.", "structure": {"cell": {"a": 16.093, "b": 11.704, "c": 6.638, "beta": 105.71}, "sites": [["Cs", "4i", 0.2904, 0, 0.9353], ["Pa", "2a", 0, 0, 0], ["I", "4i", 0.1597, 0, 0.3523], ["I", "4i", 0.4877, 0, 0.7361], ["I", "8j", 0.0798, 0.1793, 0.8045]], "relaxed_in": "r²SCAN+rVV10", "starting_structure": "a calculated one from the Alexandria database"}, "values": {"magnetic_order": "ferromagnetic", "kind_of_order_is_decided_in_this_method": false, "net_moment_μB_per_formula_unit": 0.08, "magnetisation_T": 0.002, "site_moments_μB": {"Pa": 0.1}, "with_spin_orbit": {"net_spin_moment_μB_per_formula_unit": 0.05}, "without_it_on_the_same_k_points": {"net_spin_moment_μB_per_formula_unit": 0.06}, "list_of_orders": [{"order": "parallel spins", "energy_meV_per_magnetic_atom": 0}, {"order": "no moments", "energy_meV_per_magnetic_atom": 4.2}]}, "ground_state": {"method": "r²SCAN+rVV10", "program": "dft", "energy_above_hull_meV_per_atom": 103}, "notes_on_the_results": {"notes": ["By their coarse meshes of k-points, the list's energies can be several meV off.", "The crystal's strongest bonds, judged by their lengths, formed layers before its relaxation, and now form a three-dimensional network.", "The magnetic order is undecided, since no order with opposed spins was tried. The values are for parallel spins.", "This is the lowest state found from two collinear starts. The list's distances and energies, per Pa, are from rougher runs with fewer k-points, on the structure relaxed from parallel spins. With the full k-points, and relaxed only where that promised a gain, the best other state lies 3.6 meV per Pa higher."]}}